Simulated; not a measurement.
{"formula": "MgAgAu2", "space_group": "I4/mmm", "property": "Bader charges", "method": {"name": "r²SCAN, with Bader's analysis of the density", "program": "our DFT code", "known_error": "In our tests on over 100 crystals, our DFT code's and VASP's mean charges of an element differed by 0.01 e in the median, and by about 0.3 e at most, in perchlorates, where our DFT code's match a calculation with all the electrons."}, "notes": ["A Bader charge is not an oxidation state: in a salt it's usually smaller, and in an alloy it also counts how the atoms share the space.", "Our own script averages the atoms' charges, and gives any maximum of the density on a bond between two like atoms of a non-metal or metalloid to those atoms.", "Electrons between the atoms, as in an electride, count as an atom's unless the density has a maximum there.", "The values leave out spin–orbit coupling."], "structure": {"cell": {"a": 4.181, "c": 7.927}, "sites": [["Mg", "2a", 0, 0, 0], ["Ag", "2b", 0, 0, 0.5], ["Au", "4d", 0, 0.5, 0.25]], "relaxed_in": "r²SCAN", "starting_structure": "a calculated one from the Open Quantum Materials Database"}, "values": {"mean_charges_e": {"Mg": 1.63, "Ag": -0.09, "Au": -0.77}, "mean_basin_volumes_Å3": {"Mg": 5.7, "Ag": 17.8, "Au": 22.9}}, "ground_state": {"method": "r²SCAN", "program": "our DFT code", "energy_above_hull_meV_per_atom": 5, "magnetic_order": "none"}, "run_times": {"this_property": ["Our DFT code, r²SCAN single point with Bader charges (4 atoms, 3,456 k-points): 16 s on 4 vCPUs (AMD EPYC)."]}}